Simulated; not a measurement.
{"material": "amorphous Sc₂O₃ on monolayer MoS₂", "family": "amorphous insulators on monolayer channels", "design": {"channel": "MoS2", "host": "Sc", "guest": null, "share": 0.2, "nitrogen": 0}, "what": "one periodic stack of amorphous Sc₂O₃ and monolayer MoS₂, with two interfaces", "formula": "Mo12Sc46H8O73S24", "method": "A stack is periodic, with one perfect trigonal prismatic sheet of 12 formula units between the two faces of a film of the insulator. The film was melted and quenched alone by the learned potential PET-MAD, with every mass set to 25 u, and four hydrogens on each face, which extra anions balance (two H₂O in an oxide). Restraints kept it within 21 Å, the anions apart, and each hydrogen on an anion near its face. That potential, with D3's dispersion, laid the sheet on the film and set the stack's height. Then r²SCAN+rVV10 relaxed its atoms for up to about eight steps at Γ, and r²SCAN at one other k-point lined up the sheet and the film's middle by the potentials at their atoms. The insulator's edges are medians over 6 cells of the glass alone, which PET-MAD quenched and r²SCAN relaxed. They are from PBE0 with 1/ε∞ of exact exchange, in one snapshot of PET-MAD's zero-point and 300 K vibrations. The sheet is cut from the 2H crystal, as r²SCAN+rVV10 relaxes that. Its edges are the free sheet's in HSE06, each moved as spin–orbit coupling moves r²SCAN's. The code is our DFT code, but for the crystal, the spin–orbit shifts and the glass's ε∞, which are VASP's.", "check_against_measurements": {"summary": "This method failed its check, against 20 barriers for holes by photoemission on MoS₂ and WS₂ of one or more layers. A change of insulator was 1.31 eV off (root mean square), where 0.5 was allowed and predicting no change gives 1.28. The values were 1.0 eV off, and the worst, one each of TiO₂ and ZnO, 2.5 eV. Three changes of channel on silica were 0.95 eV off, against 0.57. Six conduction edges by internal photoemission were from 0.4 eV too low to 1.4 eV too high. These figures are from before hydrogen was tethered to the anions in the melt. The channel's gap, which the barrier for electrons subtracts, is unchecked, as are the density, the permittivity and the bonds.", "properties": {}}, "caveats": ["The barriers rest on the dipoles of the film's faces, which the potential and the assumed amount of hydrogen set, and the standard errors leave that out. The potential feels no long-range field, and nothing keeps a film unpolarised. So a stack's barriers are for the film's middle, between faces whose own can differ by 2 eV. An insulator that is grown on a sheet may meet it quite differently, and its screening of the sheet's gap isn't included.", "A stack has a gap if r²SCAN gives it over 0.3 eV at its one k-point. The others are averaged in, and the mean is unsound if they are the majority.", "By our own rule, a cell is partly crystallised if its cations' strongest Bragg peak is over half a perfect crystal's. Glassy ones have 0.15 to 0.4 of it, and some lie between.", "The hybrid's gaps of these glasses can miss those of real films by about 2 eV either way. Silica's is 9.9 eV against a measured 8.9 (Afanas'ev and Stesmans, 2000).", "The quick quench leaves defects in some films, such as molecules of water, or silicon with under four anions."], "this_stack": {"electron_barrier_ev": 2.944, "hole_barrier_ev": 0.745, "r2scan_gap_at_one_k_point_ev": 1.898}, "mean_of_all_stacks": {"electron_barrier_ev": 2.742, "hole_barrier_ev": 0.947, "percent_with_a_gap": 100.0}, "partly_crystallised": false, "strongest_bragg_peak_of_the_cations": 0.401, "closest_pair_across_without_hydrogen": {"atoms": "S–O", "angstrom": 2.95}, "hydrogens_on_no_anion": 0, "oxygens_with_two_or_more_hydrogens": 0, "quench_ps": 15.0, "structure_from_learned_potential": {"lattice_angstrom": [[11.0, 0.0, 0.0], [-5.5, 9.526, 0.0], [0.0, 0.0, 24.365]], "sites_fractional": [["Mo", 0.1673, 0.6689, 0.0748], ["S", 0.8361, 0.3371, 0.0111], ["S", 0.8357, 0.3369, 0.1384], ["Mo", 0.3337, 0.0034, 0.0749], ["S", 0.0014, 0.6703, 0.0111], ["S", 0.0006, 0.6712, 0.1374], ["Mo", 0.1678, 0.1705, 0.0759], ["S", 0.8341, 0.8371, 0.0116], ["S", 0.835, 0.8375, 0.1392], ["Mo", 0.3338, 0.5032, 0.0761], ["S", 0.001, 0.1698, 0.0125], ["S", 0.0008, 0.17, 0.1396], ["Mo", 0.502, 0.8366, 0.0761], ["S", 0.1686, 0.503, 0.0118], ["S", 0.1672, 0.504, 0.1398], ["Mo", 0.501, 0.3392, 0.075], ["S", 0.1679, 0.0047, 0.0113], ["S", 0.1685, 0.0039, 0.1393], ["Mo", 0.6693, 0.6706, 0.0758], ["S", 0.3335, 0.338, 0.0117], ["S", 0.3345, 0.3378, 0.1396], ["Mo", 0.8344, 0.0031, 0.0756], ["S", 0.5015, 0.6698, 0.0124], ["S", 0.5025, 0.6688, 0.14], ["Mo", 0.6693, 0.1703, 0.0747], ["S", 0.3354, 0.8364, 0.0115], ["S", 0.3323, 0.8353, 0.1382], ["Mo", 0.8342, 0.5031, 0.0749], ["S", 0.5014, 0.1712, 0.0112], ["S", 0.5028, 0.1735, 0.1374], ["Mo", 0.0013, 0.8384, 0.0748], ["S", 0.6682, 0.505, 0.0112], ["S", 0.6681, 0.5039, 0.1394], ["Mo", 0.0023, 0.3371, 0.0755], ["S", 0.6677, 0.0022, 0.0116], ["S", 0.6691, 0.0051, 0.1392], ["Sc", 0.0754, 0.4023, 0.6459], ["Sc", 0.8142, 0.2609, 0.5859], ["O", 0.0867, 0.5244, 0.473], ["Sc", 0.0095, 0.2927, 0.4839], ["Sc", 0.4381, 0.4993, 0.7592], ["O", 0.3063, 0.8563, 0.3338], ["O", 0.9071, 0.2711, 0.4081], ["O", 0.8208, 0.585, 0.4958], ["O", 0.5725, 0.3596, 0.5347], ["O", 0.2068, 0.3264, 0.6553], ["Sc", 0.5163, 0.6205, 0.2616], ["Sc", 0.6711, 0.586, 0.5567], ["O", 0.8356, 0.6552, 0.6142], ["O", 0.0144, 0.2815, 0.5679], ["O", 0.3461, 0.797, 0.7663], ["Sc", 0.6926, 0.3664, 0.4693], ["O", 0.3472, 0.9092, 0.4512], ["O", 0.2935, 0.1289, 0.457], ["O", 0.6869, 0.932, 0.686], ["O", 0.3053, 0.2342, 0.5719], ["Sc", 0.3105, 0.4586, 0.4027], ["Sc", 0.2903, 0.7901, 0.6045], ["O", 0.4867, 0.4503, 0.4342], ["O", 0.7174, 0.6033, 0.2959], ["Sc", 0.8899, 0.7085, 0.4181], ["Sc", 0.3797, 0.3317, 0.5005], ["O", 0.7291, 0.3624, 0.2529], ["O", 0.7144, 0.7162, 0.3943], ["O", 0.9786, 0.8838, 0.2652], ["O", 0.5589, 0.1217, 0.7376], ["O", 0.6585, 0.0577, 0.5797], ["Sc", 0.3076, 0.5819, 0.5216], ["O", 0.4246, 0.4858, 0.327], ["Sc", 0.5974, 0.4893, 0.3645], ["O", 0.3552, 0.5914, 0.707], ["Sc", 0.4146, 0.0908, 0.3926], ["O", 0.1992, 0.5484, 0.3669], ["Sc", 0.7097, 0.6564, 0.6922], ["Sc", 0.532, 0.2032, 0.2751], ["O", 0.7772, 0.4754, 0.3915], ["Sc", 0.9142, 0.926, 0.5173], ["Sc", 0.353, 0.9691, 0.7243], ["Sc", 0.6564, 0.8654, 0.5897], ["O", 0.6003, 0.6811, 0.6278], ["Sc", 0.228, 0.185, 0.7135], ["O", 0.9773, 0.8864, 0.3668], ["O", 0.8706, 0.2081, 0.6638], ["O", 0.8358, 0.0462, 0.3402], ["O", 0.8833, 0.8374, 0.7007], ["O", 0.4969, 0.4436, 0.686], ["Sc", 0.5026, 0.7902, 0.7223], ["O", 0.1265, 0.7811, 0.6592], ["O", 0.4898, 0.2803, 0.3467], ["Sc", 0.9934, 0.243, 0.3342], ["O", 0.3677, 0.6728, 0.2635], ["O", 0.6455, 0.2643, 0.6368], ["O", 0.8354, 0.3399, 0.5097], ["Sc", 0.9406, 0.5799, 0.672], ["O", 0.2379, 0.0613, 0.3463], ["O", 0.1506, 0.3391, 0.2767], ["Sc", 0.1097, 0.063, 0.4133], ["Sc", 0.2064, 0.5876, 0.7653], ["O", 0.4391, 0.9001, 0.6645], ["O", 0.0003, 0.1034, 0.4768], ["O", 0.8698, 0.9718, 0.5948], ["Sc", 0.8103, 0.8505, 0.3192], ["O", 0.5333, 0.8481, 0.3775], ["Sc", 0.0778, 0.2883, 0.8168], ["O", 0.0428, 0.1618, 0.7528], ["O", 0.0611, 0.5142, 0.7082], ["O", 0.0189, 0.6743, 0.3666], ["O", 0.7618, 0.5051, 0.7167], ["O", 0.9581, 0.4134, 0.314], ["O", 0.0676, 0.1911, 0.8812], ["O", 0.266, 0.4554, 0.8012], ["Sc", 0.5775, 0.3122, 0.71], ["O", 0.1605, 0.2533, 0.3769], ["Sc", 0.9013, 0.0349, 0.6933], ["O", 0.7061, 0.765, 0.5189], ["O", 0.0867, 0.0606, 0.6608], ["O", 0.246, 0.5741, 0.6025], ["Sc", 0.7017, 0.0788, 0.3947], ["O", 0.395, 0.6478, 0.4465], ["Sc", 0.8609, 0.537, 0.2998], ["O", 0.4927, 0.0162, 0.2384], ["Sc", 0.9775, 0.565, 0.532], ["O", 0.0299, 0.4501, 0.8172], ["O", 0.6396, 0.8154, 0.2745], ["O", 0.4531, 0.7962, 0.5474], ["Sc", 0.9935, 0.485, 0.3955], ["O", 0.3823, 0.0076, 0.5611], ["O", 0.1518, 0.747, 0.5432], ["Sc", 0.3228, 0.7577, 0.3995], ["O", 0.4434, 0.5168, 0.5496], ["Sc", 0.1204, 0.859, 0.3188], ["Sc", 0.4526, 0.1928, 0.5967], ["O", 0.4231, 0.3024, 0.7746], ["Sc", 0.2132, 0.9376, 0.507], ["O", 0.0265, 0.8683, 0.4652], ["O", 0.6, 0.6874, 0.7564], ["O", 0.5885, 0.1605, 0.4471], ["O", 0.5726, 0.0901, 0.3375], ["O", 0.2259, 0.3832, 0.4804], ["Sc", 0.2976, 0.263, 0.3067], ["Sc", 0.3919, 0.5085, 0.6322], ["O", 0.0611, 0.6638, 0.2614], ["Sc", 0.0049, 0.8602, 0.6331], ["O", 0.6795, 0.9718, 0.4663], ["Sc", 0.6041, 0.7715, 0.4439], ["O", 0.3856, 0.2335, 0.2448], ["O", 0.2129, 0.0152, 0.7623], ["Sc", 0.6449, 0.0872, 0.6707], ["O", 0.0884, 0.9698, 0.5619], ["Sc", 0.4935, 0.8827, 0.2973], ["Sc", 0.1075, 0.163, 0.5904], ["Sc", 0.5267, 0.9916, 0.5087], ["O", 0.9453, 0.4713, 0.6074], ["Sc", 0.1696, 0.5291, 0.283], ["O", 0.3759, 0.1469, 0.6751], ["H", 0.9683, 0.8766, 0.2259], ["H", 0.7858, 0.32, 0.2452], ["H", 0.0607, 0.6845, 0.2227], ["H", 0.4352, 0.9781, 0.2062], ["H", 0.9419, 0.4408, 0.8061], ["H", 0.0639, 0.1773, 0.92], ["H", 0.1235, 0.9558, 0.7791], ["H", 0.3982, 0.2469, 0.8075]]}, "structure_after_r2scan": {"lattice_angstrom": [[11.0, 0.0, 0.0], [-5.5, 9.526, 0.0], [0.0, 0.0, 24.365]], "sites_fractional": [["Mo", 0.164, 0.6695, 0.0737], ["S", 0.8317, 0.3364, 0.0098], ["S", 0.8316, 0.3367, 0.1378], ["Mo", 0.3316, 0.0042, 0.0741], ["S", 0.9975, 0.6703, 0.0096], ["S", 0.9965, 0.6702, 0.1367], ["Mo", 0.1653, 0.1709, 0.0751], ["S", 0.8312, 0.8375, 0.0101], ["S", 0.8318, 0.8369, 0.1383], ["Mo", 0.3306, 0.5031, 0.0749], ["S", 0.9977, 0.1698, 0.0114], ["S", 0.9976, 0.1703, 0.1391], ["Mo", 0.4987, 0.8371, 0.0753], ["S", 0.1649, 0.5029, 0.0101], ["S", 0.1635, 0.5038, 0.139], ["Mo", 0.4974, 0.338, 0.0739], ["S", 0.1656, 0.0054, 0.0102], ["S", 0.1656, 0.0039, 0.1388], ["Mo", 0.6655, 0.6698, 0.0743], ["S", 0.3299, 0.3373, 0.0103], ["S", 0.3318, 0.3376, 0.1391], ["Mo", 0.8308, 0.0033, 0.0747], ["S", 0.4979, 0.6702, 0.0111], ["S", 0.4995, 0.6685, 0.1394], ["Mo", 0.6648, 0.1699, 0.0739], ["S", 0.3326, 0.8371, 0.0104], ["S", 0.329, 0.835, 0.1376], ["Mo", 0.8301, 0.5026, 0.0737], ["S", 0.498, 0.1708, 0.0098], ["S", 0.4993, 0.1734, 0.1372], ["Mo", 0.9986, 0.8383, 0.0737], ["S", 0.6643, 0.5038, 0.0097], ["S", 0.6643, 0.5028, 0.1385], ["Mo", 0.9983, 0.3371, 0.0744], ["S", 0.664, 0.0023, 0.0104], ["S", 0.6654, 0.0046, 0.1389], ["Sc", 0.0761, 0.4027, 0.6465], ["Sc", 0.8148, 0.2603, 0.587], ["O", 0.0876, 0.5254, 0.4732], ["Sc", 0.0101, 0.2934, 0.4846], ["Sc", 0.4401, 0.4973, 0.7592], ["O", 0.3097, 0.8634, 0.3355], ["O", 0.9084, 0.2726, 0.4081], ["O", 0.8213, 0.5848, 0.4948], ["O", 0.5733, 0.3596, 0.5345], ["O", 0.207, 0.3256, 0.6559], ["Sc", 0.5166, 0.6226, 0.2637], ["Sc", 0.6719, 0.5869, 0.5563], ["O", 0.8389, 0.6566, 0.6134], ["O", 0.0161, 0.283, 0.5684], ["O", 0.3459, 0.7941, 0.7662], ["Sc", 0.6933, 0.3657, 0.4695], ["O", 0.3486, 0.9106, 0.4515], ["O", 0.2945, 0.1293, 0.4563], ["O", 0.6871, 0.9295, 0.6852], ["O", 0.3074, 0.2378, 0.5726], ["Sc", 0.3109, 0.4597, 0.4031], ["Sc", 0.2919, 0.7905, 0.6046], ["O", 0.4878, 0.4512, 0.4344], ["O", 0.7161, 0.6045, 0.2956], ["Sc", 0.8905, 0.7097, 0.4189], ["Sc", 0.3802, 0.331, 0.5003], ["O", 0.7339, 0.364, 0.2539], ["O", 0.7151, 0.7177, 0.3941], ["O", 0.9764, 0.879, 0.2653], ["O", 0.5569, 0.1191, 0.7376], ["O", 0.6588, 0.0573, 0.58], ["Sc", 0.3095, 0.5824, 0.522], ["O", 0.425, 0.4874, 0.3277], ["Sc", 0.5968, 0.4895, 0.365], ["O", 0.3553, 0.5879, 0.7075], ["Sc", 0.4129, 0.0875, 0.392], ["O", 0.1997, 0.55, 0.3669], ["Sc", 0.711, 0.6559, 0.6922], ["Sc", 0.5349, 0.2064, 0.2754], ["O", 0.778, 0.4769, 0.3901], ["Sc", 0.9154, 0.9289, 0.5179], ["Sc", 0.3502, 0.9653, 0.7238], ["Sc", 0.6576, 0.8661, 0.5909], ["O", 0.6004, 0.679, 0.6278], ["Sc", 0.2296, 0.1851, 0.7136], ["O", 0.9786, 0.8869, 0.3671], ["O", 0.872, 0.2065, 0.6637], ["O", 0.8389, 0.0473, 0.3409], ["O", 0.8854, 0.836, 0.7005], ["O", 0.4973, 0.441, 0.6857], ["Sc", 0.5025, 0.7877, 0.7226], ["O", 0.1323, 0.7848, 0.66], ["O", 0.4888, 0.2803, 0.3461], ["Sc", 0.9944, 0.2449, 0.3342], ["O", 0.3682, 0.6755, 0.2635], ["O", 0.6461, 0.2628, 0.6373], ["O", 0.8362, 0.34, 0.5103], ["Sc", 0.9433, 0.5818, 0.6728], ["O", 0.2377, 0.0635, 0.3453], ["O", 0.1526, 0.3421, 0.2761], ["Sc", 0.1097, 0.0648, 0.4135], ["Sc", 0.2077, 0.584, 0.766], ["O", 0.4404, 0.8981, 0.6646], ["O", 0.0017, 0.1058, 0.4764], ["O", 0.871, 0.9727, 0.5954], ["Sc", 0.8104, 0.8514, 0.3204], ["O", 0.5341, 0.8507, 0.3777], ["Sc", 0.0821, 0.2851, 0.8181], ["O", 0.0455, 0.1623, 0.7534], ["O", 0.0619, 0.5142, 0.709], ["O", 0.0206, 0.6756, 0.3673], ["O", 0.7628, 0.5053, 0.7162], ["O", 0.9589, 0.4149, 0.3141], ["O", 0.0794, 0.1875, 0.8826], ["O", 0.268, 0.4518, 0.8016], ["Sc", 0.5786, 0.3103, 0.7108], ["O", 0.1616, 0.255, 0.3764], ["Sc", 0.9019, 0.0336, 0.6937], ["O", 0.7085, 0.7668, 0.5189], ["O", 0.0869, 0.0604, 0.6612], ["O", 0.2485, 0.5746, 0.603], ["Sc", 0.7038, 0.081, 0.3955], ["O", 0.3959, 0.6487, 0.4465], ["Sc", 0.8612, 0.54, 0.3019], ["O", 0.4876, 0.0167, 0.2371], ["Sc", 0.9766, 0.565, 0.533], ["O", 0.0296, 0.4418, 0.8176], ["O", 0.6399, 0.8181, 0.2752], ["O", 0.4552, 0.797, 0.547], ["Sc", 0.9957, 0.4864, 0.3963], ["O", 0.3827, 0.0075, 0.5615], ["O", 0.1515, 0.7472, 0.5436], ["Sc", 0.3245, 0.7589, 0.4003], ["O", 0.446, 0.5182, 0.5489], ["Sc", 0.1208, 0.86, 0.3193], ["Sc", 0.4531, 0.1933, 0.5974], ["O", 0.4243, 0.2998, 0.7741], ["Sc", 0.2138, 0.9384, 0.5074], ["O", 0.0268, 0.8706, 0.4656], ["O", 0.6009, 0.6856, 0.7564], ["O", 0.5894, 0.1607, 0.446], ["O", 0.5769, 0.0934, 0.3362], ["O", 0.2271, 0.3841, 0.4804], ["Sc", 0.2985, 0.2641, 0.3068], ["Sc", 0.3926, 0.5054, 0.6321], ["O", 0.064, 0.6662, 0.2621], ["Sc", 0.0081, 0.8608, 0.6331], ["O", 0.6817, 0.9736, 0.4665], ["Sc", 0.605, 0.7726, 0.4445], ["O", 0.3899, 0.2396, 0.2436], ["O", 0.2121, 0.0138, 0.762], ["Sc", 0.6445, 0.0856, 0.671], ["O", 0.0905, 0.9725, 0.5621], ["Sc", 0.4952, 0.8868, 0.2979], ["Sc", 0.1088, 0.1646, 0.5913], ["Sc", 0.5277, 0.9919, 0.5092], ["O", 0.9466, 0.4716, 0.6084], ["Sc", 0.1695, 0.5312, 0.2834], ["O", 0.376, 0.1453, 0.675], ["H", 0.9593, 0.8615, 0.2266], ["H", 0.795, 0.324, 0.2543], ["H", 0.0606, 0.6874, 0.2238], ["H", 0.4131, 0.9731, 0.2106], ["H", 0.9426, 0.4314, 0.8042], ["H", 0.0823, 0.172, 0.9209], ["H", 0.1188, 0.9538, 0.7757], ["H", 0.3984, 0.2409, 0.8062]]}, "definitions": "The barrier for holes is the channel's valence edge less the insulator's, and that for electrons is the insulator's conduction edge less the channel's. By our own rule, the glass's valence edge passes over one filled level for every 20 anions, which in oxides usually puts it 0.2 to 0.7 eV under the highest, and with nitrogen can put it further. Its conduction edge passes over up to as many empty levels that are spread over fewer than ten atoms.", "run_times": ["r²SCAN and HSE06 on the channel in our DFT code, 2 runs (3 to 12 atoms): 8 to 30 s each on 16 vCPUs (AMD EPYC, Intel Xeon).", "melt, quench and vibrations of the glass with PET-MAD, 6 runs (105 atoms): 959 to 2,937 s each on 4 vCPUs (AMD EPYC, Intel Xeon).", "r²SCAN relaxation of the glass in our DFT code, 6 runs (105 atoms): 75 to 466 s each on 16 vCPUs (AMD EPYC, Intel Xeon).", "levels of the glass in our DFT code, once with HSE06 and twice with dielectric-dependent PBE0, 6 runs (105 atoms): 253 to 497 s each on 16 vCPUs (AMD EPYC).", "melt and quench of the film with PET-MAD, 16 runs (127 atoms): 1,315 to 2,535 s each on 4 vCPUs (AMD EPYC, Intel Xeon).", "relaxation of the sheet on the film with PET-MAD and D3, 16 runs (163 atoms): 254 to 570 s each on 4 vCPUs (AMD EPYC, Intel Xeon).", "r²SCAN+rVV10 relaxation of the stack in our DFT code, 16 runs (163 atoms): 51 to 267 s each on 16 vCPUs (AMD EPYC, Intel Xeon)."]}